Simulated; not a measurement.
{"formula": "C13H10Cl2O3", "space_group": "P-1", "property": "relaxed structure and formation energy", "method": {"name": "r²SCAN+rVV10", "program": "dft", "known_error": "On molecular and organic crystals with hydrogen in our tests, none with a Hubbard U, it put 14 formation energies 0.1 eV per atom below their measured enthalpies, and made volumes 5% too small, on average. Its competing phases and elements may have used any of our builds. Put on one zero, their energies agreed within 0.13 meV per atom in nine of ten, but about one magnetic run in fifty ended in another state."}, "notes": ["The hull is built from a list of measured and predicted phases of these elements, in the same method. Most of those were relaxed by a learned potential and then loosely by DFT, which in a few left the potential's cell as it was.", "The formation energy leaves out zero-point energy, which matters with so much hydrogen.", "The cohesive energy is relative to free atoms, and not to free molecules.", "An organic compound can lie far above the hull and still keep, since its bonds change only over high barriers.", "The groups are judged by their atoms' distances, and leave out bonds to metals.", "A label such as C1 counts that element's sites, in the structure's order.", "The formation energy is relative to graphite, H₂ molecules, O₂ molecules and Cl₂ molecules.", "Our list of phases has no other structure of this formula, so none was compared.", "In a crystal of molecules, the gap in r²SCAN+rVV10 was typically 35 to 45% narrower than by G₀W₀ in our tests."], "structure": {"cell": {"a": 7.818, "b": 8.374, "c": 9.667, "alpha": 82.06, "beta": 71.33, "gamma": 78.66}, "sites": [["C", "2i", 0.032, 0.225, 0.3858], ["C", "2i", 0.1155, 0.304, 0.0501], ["C", "2i", 0.1133, 0.6615, 0.5075], ["C", "2i", 0.187, 0.312, 0.2921], ["C", "2i", 0.2073, 0.3422, 0.1383], ["C", "2i", 0.1979, 0.3694, 0.9072], ["C", "2i", 0.2517, 0.8436, 0.2822], ["C", "2i", 0.2616, 0.7558, 0.4135], ["C", "2i", 0.3352, 0.4427, 0.9161], ["C", "2i", 0.3791, 0.9422, 0.202], ["C", "2i", 0.4098, 0.7659, 0.4609], ["C", "2i", 0.4605, 0.1366, 0.6163], ["C", "2i", 0.4796, 0.047, 0.744], ["H", "2i", 0.0019, 0.2375, 0.0849], ["H", "2i", 0.0332, 0.8234, 0.6802], ["H", "2i", 0.0483, 0.6199, 0.4373], ["H", "2i", 0.0894, 0.1225, 0.4496], ["H", "2i", 0.1602, 0.3688, 0.8095], ["H", "2i", 0.2416, 0.4429, 0.5222], ["H", "2i", 0.3477, 0.129, 0.5768], ["H", "2i", 0.3654, 0.0105, 0.1018], ["H", "2i", 0.4353, 0.5076, 0.8365], ["H", "2i", 0.4217, 0.6966, 0.5617], ["O", "2i", 0.1823, 0.5267, 0.591], ["O", "2i", 0.2912, 0.3561, 0.3469], ["O", "2i", 0.343, 0.4272, 0.0546], ["Cl", "2i", 0.0694, 0.8395, 0.2169], ["Cl", "2i", 0.3255, 0.9177, 0.8405]], "relaxed_in": "r²SCAN+rVV10", "before_relaxation": {"source": "a measured one from the Crystallography Open Database", "space_group": "P-1", "cell": {"a": 7.933, "b": 8.737, "c": 9.907, "alpha": 79.46, "beta": 72.6, "gamma": 79.92}, "sites": [["C", "2i", 0.0123, 0.2362, 0.3812], ["C", "2i", 0.1134, 0.3081, 0.0499], ["C", "2i", 0.1189, 0.6668, 0.5091], ["C", "2i", 0.1662, 0.3234, 0.2911], ["C", "2i", 0.196, 0.3472, 0.1375], ["C", "2i", 0.2062, 0.3635, 0.9087], ["C", "2i", 0.2504, 0.8544, 0.2883], ["C", "2i", 0.2629, 0.7642, 0.4163], ["C", "2i", 0.3379, 0.4317, 0.9189], ["C", "2i", 0.3761, 0.9514, 0.2081], ["C", "2i", 0.412, 0.7717, 0.4603], ["C", "2i", 0.461, 0.1325, 0.617], ["C", "2i", 0.4822, 0.0426, 0.7423], ["H", "2i", 0.0142, 0.2548, 0.0773], ["H", "2i", 0.0497, 0.79, 0.6806], ["H", "2i", 0.0555, 0.6365, 0.449], ["H", "2i", 0.0584, 0.1389, 0.4304], ["H", "2i", 0.1802, 0.3541, 0.8253], ["H", "2i", 0.2343, 0.4633, 0.5325], ["H", "2i", 0.3629, 0.1285, 0.5854], ["H", "2i", 0.3644, 0.0109, 0.1226], ["H", "2i", 0.4203, 0.4788, 0.8414], ["H", "2i", 0.4263, 0.7104, 0.5443], ["O", "2i", 0.19, 0.53, 0.5858], ["O", "2i", 0.264, 0.3692, 0.346], ["O", "2i", 0.3364, 0.4239, 0.0573], ["Cl", "2i", 0.0677, 0.8546, 0.2251], ["Cl", "2i", 0.3269, 0.917, 0.8406]]}}, "values": {"formation_energy_eV_per_atom": -0.213, "energy_above_hull_meV_per_atom": 273, "cohesive_energy_eV_per_atom": 5.03, "band_gap_eV": 3.06, "gap_is_direct": false, "least_direct_gap_eV": 3.07, "density_g_per_cm3": 1.62, "volume_Å3_per_atom": 10.46, "magnetic_order": "none", "covalent_groups_of_non_metals_per_formula_unit": {"C13H10Cl2O3": 1}, "dimensions_of_bonding": 0, "is_polar": false, "nearest_neighbours_Å": {"H–O": 0.98, "C–H": 1.08, "C–O": 1.24, "C–C": 1.37, "C–Cl": 1.73}, "neighbours": {"C1": "2 H at 1.09 Å (108° apart) and 2 C at 1.51 and 1.53 Å (C–C–C 111°)", "C2, C6, C10, C11 and C12": "1 H at 1.08 Å and 2 C at 1.37 to 1.41 Å (C–C–C 106 to 122°)", "C3": "1 H at 1.09 Å, 1 O at 1.42 Å and 2 C at 1.51 and 1.53 Å", "C4 and C5": "1 O at 1.24 to 1.37 Å and 2 C at 1.38 to 1.51 Å", "C7 and C13": "2 C at 1.39 Å (121 to 122° apart) and 1 Cl at 1.73 to 1.74 Å", "C8": "3 C (1 at 1.39, 1 at 1.40 and 1 at 1.51 Å)", "C9": "1 H at 1.08 Å, 1 O at 1.35 Å and 1 C at 1.37 Å (O–C–C 111°)", "H1, H2, H3, H4, H5, H7, H8, H9 and H10": "1 C at 1.08 to 1.09 Å", "H6": "1 O at 0.98 Å, facing 1 O at 1.83 Å (O–H···O 153°)", "O1": "1 H at 0.98 Å and 1 C at 1.42 Å", "O2": "1 C at 1.24 Å", "O3": "2 C at 1.35 and 1.37 Å (107° apart)", "Cl1 and Cl2": "1 C at 1.73 to 1.74 Å"}, "lowest_mixture_of_other_formulas": [{"formula": "C", "share_of_atoms": 0.446}, {"formula": "(H3O)Cl", "space_group": "R3m", "share_of_atoms": 0.268, "formation_energy_eV_per_atom": -0.969, "structure_is_from": "the Materials Project"}, {"formula": "(H3O)Cl·2H2O", "space_group": "Cc", "share_of_atoms": 0.196, "formation_energy_eV_per_atom": -1.036, "structure_is_from": "the Materials Project"}, {"formula": "CH4", "space_group": "I-43m", "share_of_atoms": 0.089, "formation_energy_eV_per_atom": -0.258, "structure_is_from": "the Materials Project"}], "energy_above_that_mixture_meV_per_atom": 273}, "measured": ["Measured at an unlisted temperature: a = 7.933 Å, b = 8.737 Å, c = 9.907 Å, α = 79.46°, β = 72.60° and γ = 79.92° (Yu et al., Acta Crystallographica E, 2004; COD 2203249). The relaxed volume is 8.3% smaller. In the measured cell, the relaxed fractional coordinates put every atom but H within 0.23 Å of its measured place, and every H within 0.36 Å. A measured place of H is often rough, above all where it was found with X-rays, which hardly see H and put it too near the atom that it is bonded to."], "notes_on_the_results": {"notes": ["DFT reaches this structure both by itself and after a learned potential has taken the relaxation's first steps. No distortion of lower symmetry was looked for, except any that an order of spins or orbitals brings, so the crystal may be unstable against one.", "Its volume ends 8% smaller than in the measured structure from which it began. The calculation leaves out thermal and zero-point expansion.", "The strongest bonds, judged by their lengths, form separate C₁₃H₁₀O₃Cl₂ groups, and the shortest contact between those is H–O at 1.83 Å. Between atoms other than H it is O–O at 2.74 Å.", "No moments survive from a start with parallel spins.", "The band gap is indirect, from the zone-boundary point k = (0.5, 0.5, 0) to a point near k = (0.42, −0.2, 0.2). At their nearest, the two edges' k-points lie 0.29 Å⁻¹ apart. The least direct gap lies at the zone-boundary point k = (0.5, 0.5, 0). Here k is in the reciprocal axes of the conventional cell."]}, "run_times": {"relaxation_and_ground_state": ["The learned potential PET-MAD, first guess at the structure, which DFT may not use (56 atoms): 50 s on 4 vCPUs (AMD EPYC).", "r²SCAN+rVV10 single point, 2 runs (56 atoms, 18 k-points, spin-polarised): 13 to 24 s each on 16 vCPUs.", "r²SCAN+rVV10 relaxation, 5 runs (56 atoms): from 9 s (18 k-points, 2 steps) to 72 s (80 k-points, 2 steps) on 16 vCPUs, summing to 2.9 min.", "r²SCAN+rVV10 single point with band energies, 3 runs (56 atoms, 18 k-points): from 12 s (bands at 15 k-points) to 31 s (bands at 80 k-points) on 16 vCPUs (Intel Xeon), summing to 64 s.", "Together these used 76 vCPU-minutes."]}}